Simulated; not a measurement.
{"subject": "Diffusion of one W adatom on W(110) with Ga in a quarter of its top layer", "series": ["Adatoms on W(110) with Ga in a quarter of its top layer, in which the adatom changes", "W adatoms on W(110), with a solute in a quarter of its top layer, in which the solute changes"], "substrate": "The cell has Ga₄W₆₀ and one adatom, in 10.95 × 10.95 Å at 109°, and is 22.2 Å high. It was cut from the bcc crystal (a = 3.162 Å in r²SCAN+rVV10), with close-packed rows along x, and its lowest 32 atoms are held. The added element's arrangement is a chosen model, p(2×2), and wasn't compared with others, such as mixed, clustered or misfitted ones. The clean slab was relaxed in each semilocal method, also from one random shake, which found nothing lower by over 0.02 eV. No other reconstruction was tried, whatever the real face does.", "method": {"r²SCAN+rVV10": "Plane-wave PAW in the DFT code, with a cutoff of 450 eV (the middle of a smooth one), 3 × 3 k-points centred on Γ, Gaussian smearing of 0.15 eV extrapolated to zero, and a dipole correction. Spin is collinear, with a free moment. Each site and saddle is converged to 0.03 eV/Å on DFT's own forces, and each saddle's DFT curvature along its path is negative or nearly zero, unless a doubt says otherwise. Forces had an SCF tolerance of 1e-6 eV an atom, which is looser than the default. Each energy had the default, and the program's search for lower electronic states.", "PBEsol": "Converged in the same way at its own lattice constant (-0.2%), with a cutoff of 420 eV. Its points began at r²SCAN+rVV10's, and it had no search of its own for other sites or paths.", "RPBE": "Converged in the same way at its own lattice constant (+1.1%), with a cutoff of 420 eV. Its points began at r²SCAN+rVV10's, and it had no search of its own for other sites or paths.", "search": "The learned potential PET-MAD-S v1.6.0 and then PET-OMAD-S v1.0.0, corrected to this case's 36 r²SCAN+rVV10 points, proposed the structures. From 14 unlike places it found 2 sites and traced 4 paths between sites, and 3 exchanges with one surface atom, of which DFT followed the lowest if it came within about 0.6 eV of the hops. Every energy here is DFT's, but which sites a saddle joins, and the stability of each point in other directions, rest on that corrected potential.", "left_out": "The energies have no zero-point or thermal part, and no spin–orbit coupling. The cell is neutral, and the surface has no defects but those named."}, "known_errors": ["No measurement on a strained, capped, alloyed or partly covered metal was compared. Against 87 measured barriers on flat faces, mostly of metals, r²SCAN+rVV10's median error is 26% (0.08 eV), more often too high than too low, which misses our mark of 20%. Between cases that share an adatom or a substrate and differ by over 0.1 eV, it has the right order in 169 of 186 pairs, with a mean error of 47% of the mean difference. The measurements have errors too, and those of different laboratories sometimes differ severalfold. On the 67 that all three have, the median errors are 25% in r²SCAN+rVV10, 26% in PBEsol and 19% in RPBE.", "Against 26 measured adsorption energies of metal atoms, nearly all on metals, r²SCAN+rVV10's median error is 26% (0.53 eV; always guessing the measured median gives 15%), and it binds too strongly in 21. That misses our mark of 10%.", "A harder search from other starts, begun on another potential, was made for 24 random cases of this sort. It changed none of 31 barriers by over 0.03 eV, and 2 more had a value in only one of the searches. Rearranged structures are only met by chance, and it met one over 0.1 eV below the usual search's lowest in 1 of those cases. In one its lowest site was 1.6 eV (20%) higher.", "In 15 random cases on flat metals, two more layers with a finer k-mesh and more vacuum changed barriers by a mean of 0.01 eV (2% of their mean size) and at most 0.03 eV, and adsorption energies by a mean of 0.04 eV (1% or less of their mean size) and at most 0.14 eV. In 1 case the larger cell gave no barrier. In one more the two cells' lowest sites were unlike structures, 2.8 eV apart.", "In 11 random cases on flat metals, a wider cell changed barriers by a mean of 0.01 eV (3% of their mean size) and at most 0.07 eV, and adsorption energies by a mean of 0.04 eV (1% of their mean size) and at most 0.11 eV. In one more the two cells' lowest sites were unlike structures, 1.1 eV apart."], "meanings": "An adsorption energy is from the clean slab and the free atom, and is negative where the atom binds. A barrier for hopping is the highest saddle on the lowest route that was found from the adatom's lowest site to a copy of it, less that site's energy. A structure counts as rearranged, and not as a site, if an atom of the slab has left its place, or if the adatom lies over 2 Å below where it would touch the slab from above (by covalent radii).", "energies_eV": {"barrier for hopping, in the easiest direction": {"r²SCAN+rVV10": 1.658, "PBEsol": 1.641, "RPBE": 1.648}, "adsorption energy": {"r²SCAN+rVV10": -6.335, "PBEsol": -7.184, "RPBE": -5.944}}, "not_found": ["The barrier for exchange with a surface atom isn't given in r²SCAN+rVV10, as its path falls into a lower well on the way, so that the saddle is only the way into that.", "The barrier for exchange with a surface atom isn't given in PBEsol, as its path falls into a lower well on the way, so that the saddle is only the way into that.", "The barrier for exchange with a surface atom isn't given in RPBE, as its path falls into a lower well on the way, so that the saddle is only the way into that."], "agreement_between_methods": ["The barrier for hopping spans 0.017 eV among these 3 methods, or 1% of their mean size.", "The adsorption energy spans 1.240 eV among these 3 methods, or 19% of their mean size.", "They agree on the sign of each energy that more than one of them gives."], "rates_per_second": {"about": "At 25, 100, 250 and 400 °C, for crossing one copy of that saddle from the site that its barrier counts from, by transition-state theory with no tunnelling or recrossing. Every method takes r²SCAN+rVV10's prefactors, which treat the adatom alone, on a held slab, as a quantum harmonic oscillator. The prefactors haven't been checked against measurements, and an error of 0.1 eV in a barrier changes a rate 49-fold at 25 °C and 5.6-fold at 400 °C.", "hopping, in the easiest direction": {"prefactor": "1.7e12, 1.7e12, 1.7e12, 1.7e12 (from vibrations of 2.0, 3.3 and 5.7 THz at the site, and 4.2 and 5.5 THz across the saddle)", "r²SCAN+rVV10": "1.6e-16, 6.7e-11, 1.8e-4, 6.4e-1", "PBEsol": "3.0e-16, 1.1e-10, 2.6e-4, 8.6e-1", "RPBE": "2.3e-16, 9.1e-11, 2.2e-4, 7.6e-1", "fastest_over_slowest": "1.9, 1.7, 1.5, 1.3"}}, "routes_in_r²SCAN+rVV10": {"barrier for hopping, in the easiest direction": "Routes of this height span the whole plane. On the corrected potential one of them has 2 moves, of 2.4 and 3.0 Å, and advances by (1.8, -5.2) Å."}, "sites_and_saddles_in_r²SCAN+rVV10": {"lowest site": {"place": "0.3 Å from a long bridge (the lattice's own site)", "nearest_neighbours_A": "2 W at 2.45, 1 W at 2.63", "height_over_the_clean_slab's_outermost_atom_A": 1.52, "most_displaced_atom_of_the_slab": "Ga, by 0.12 Å", "adatom's_Bader_charge_e": -0.18, "adatom's_Hirshfeld_moment_muB": 0.0, "change_in_the_work_function_eV": -0.52, "atoms_around_the_adatom_A": "W 0.00 0.00 0.00; W 1.20 1.13 -1.81; W -0.66 -1.51 -1.81; W -1.58 1.12 -1.78; Ga 2.08 -1.47 -1.41; W 0.31 -0.22 -3.98; Ga -3.43 -1.52 -1.55; Ga 0.29 3.74 -1.55"}, "saddle of the hop": {"energy_over_the_lowest_site_eV": 1.658, "place": "0.2 Å from a short bridge", "nearest_neighbours_A": "1 W at 2.32, 1 Ga at 2.40", "height_over_the_clean_slab's_outermost_atom_A": 1.39, "most_displaced_atom_of_the_slab": "Ga, by 0.60 Å", "adatom's_Bader_charge_e": -0.09, "adatom's_Hirshfeld_moment_muB": 0.0, "change_in_the_work_function_eV": -0.41, "adatom's_rough_share_of_the_motion_along_the_path": 0.87, "atoms_around_the_adatom_A": "W 0.00 0.00 0.00; W -1.60 0.17 -1.68; Ga 1.78 0.22 -1.59; W -0.63 -2.35 -1.65; W 0.31 2.46 -1.58; W 2.09 -2.46 -1.66; W 0.30 -1.08 -3.82; W -2.44 2.78 -1.70; W -0.57 1.47 -3.86"}, "saddle of the exchange, whose barrier isn't given": {"energy_over_the_lowest_site_eV": 1.782, "nearest_neighbours_A": "1 W at 2.34, 1 Ga at 2.49, 1 W at 2.66", "height_over_the_clean_slab's_outermost_atom_A": 0.73, "most_displaced_atom_of_the_slab": "Ga, by 1.46 Å, with its neighbours 1 W at 2.52, 1 W at 2.57, 1 W at 2.65, 1 W at 2.73 Å", "adatom's_Bader_charge_e": -0.15, "adatom's_Hirshfeld_moment_muB": 0.0, "change_in_the_work_function_eV": -0.23, "adatom's_rough_share_of_the_motion_along_the_path": 0.64, "atoms_around_the_adatom_A": "W 0.00 0.00 0.00; W 0.32 -2.12 -0.95; Ga -1.12 2.04 -0.90; W 1.70 1.77 -1.02; W 2.66 -0.78 -1.05; W -2.68 -0.92 -1.05; W 0.75 0.41 -3.09; W -1.92 0.41 -3.17; W -1.03 -2.22 -3.26"}, "other site 1": {"energy_over_the_lowest_site_eV": 0.288, "place": "a long bridge (the lattice's own site)", "nearest_neighbours_A": "1 W at 2.44, 1 Ga at 2.49, 2 W at 2.59", "height_over_the_clean_slab's_outermost_atom_A": 1.32, "most_displaced_atom_of_the_slab": "Ga, by 0.42 Å", "adatom's_Bader_charge_e": -0.2, "adatom's_Hirshfeld_moment_muB": 0.0, "change_in_the_work_function_eV": -0.41, "atoms_around_the_adatom_A": "W 0.00 0.00 0.00; W -1.04 -1.48 -1.64; Ga 1.16 1.65 -1.46; W -1.68 1.24 -1.54; W 1.73 -1.17 -1.54; W 0.02 0.03 -3.77"}}, "clean_surface": {"work_function_eV": {"r²SCAN+rVV10": 4.78, "PBEsol": 4.77, "RPBE": 4.51}, "top_layer's_d_band_centre_from_the_Fermi_level_eV": {"r²SCAN+rVV10": {"W": 0.07}}}, "free_atom": {"moment_muB": {"r²SCAN+rVV10": 6.0, "PBEsol": 6.0, "RPBE": 6.0}, "note": "Each is that method's lowest state, while the real atom has 4 unpaired electrons (by ASE's table)."}, "run_times": ["r²SCAN+rVV10 relaxation of a bulk metal in the DFT code (1 atoms): 9 s on 8 vCPUs (AMD EPYC).", "r²SCAN+rVV10 relaxation of a clean slab (64 atoms): 379 s on 16 vCPUs (AMD EPYC).", "search for sites and paths on the learned potential PET-MAD-S v1.6.0 (65 atoms): 1,559 s on 8 vCPUs (AMD EPYC).", "r²SCAN+rVV10 single points that steer the search in the DFT code, 11 runs (65 atoms): 106 to 683 s each on 16 vCPUs (AMD EPYC, Intel Xeon).", "search for sites and paths on the learned potential PET-OMAD-S v1.0.0, corrected to the DFT points so far (65 atoms): 311 s on 16 vCPUs (AMD EPYC).", "search for sites and paths on the learned potential PET-OMAD-S v1.0.0, corrected to the DFT points so far, 3 runs (65 atoms): 342 to 761 s each on 8 vCPUs (AMD EPYC).", "r²SCAN+rVV10 points that settle a minimum, and its search for lower states, in the DFT code, 2 runs (65 atoms): 870 to 1,836 s each on 16 vCPUs (AMD EPYC, Intel Xeon).", "r²SCAN+rVV10 points that settle a saddle, and its search for lower states, in the DFT code, 2 runs (65 atoms): 1,718 to 2,787 s each on 16 vCPUs (Intel Xeon).", "r²SCAN+rVV10 single point of a clean slab, with the search for lower states, in the DFT code (64 atoms): 492 s on 16 vCPUs (AMD EPYC).", "r²SCAN+rVV10 states of a free atom in the DFT code (1 atoms): 31 s on 8 vCPUs (AMD EPYC).", "r²SCAN+rVV10 single points for the adatom's vibrations in the DFT code, 2 runs (65 atoms): 269 to 714 s each on 16 vCPUs (Intel Xeon).", "PBEsol relaxation of a bulk metal in the DFT code (1 atoms): 8 s on 8 vCPUs (AMD EPYC).", "PBEsol relaxation of a clean slab, 2 runs (64 atoms): 30 to 539 s each on 16 vCPUs (Intel Xeon, Intel Xeon 6975P-C).", "PBEsol single point of a clean slab, with the search for lower states, in the DFT code (64 atoms): 235 s on 16 vCPUs (Intel Xeon).", "PBEsol states of a free atom in the DFT code (1 atoms): 13 s on 8 vCPUs (AMD EPYC).", "PBEsol points that settle a minimum, and its search for lower states, in the DFT code (65 atoms): 490 s on 16 vCPUs (Intel Xeon).", "PBEsol points that settle a saddle, and its search for lower states, in the DFT code, 2 runs (65 atoms): 462 to 490 s each on 16 vCPUs (AMD EPYC, Intel Xeon).", "RPBE relaxation of a bulk metal in the DFT code (1 atoms): 7 s on 8 vCPUs (AMD EPYC).", "RPBE relaxation of a clean slab, 2 runs (64 atoms): 34 to 394 s each on 16 vCPUs (Intel Xeon).", "RPBE single point of a clean slab, with the search for lower states, in the DFT code (64 atoms): 194 s on 16 vCPUs (AMD EPYC).", "RPBE states of a free atom in the DFT code (1 atoms): 13 s on 8 vCPUs (AMD EPYC).", "RPBE points that settle a minimum, and its search for lower states, in the DFT code (65 atoms): 415 s on 16 vCPUs (Intel Xeon).", "RPBE points that settle a saddle, and its search for lower states, in the DFT code, 2 runs (65 atoms): 556 to 569 s each on 16 vCPUs (AMD EPYC)."]}